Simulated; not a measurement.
{"formula": "CuN3", "space_group": "I4_1/amd", "property": "a calculation that gave no result", "of": "the paramagnet's gap, local moments and mass enhancement, from its d electrons' repulsion", "method": {"name": "DFT+DMFT, starting from the crystal as relaxed in r²SCAN", "program": "Quantum ESPRESSO 7.5", "settings": {"double_counting": "following", "kelvin": 600, "anion_u": true}, "in_general": "Dynamical mean-field theory solves open d shells' density–density repulsion by quantum Monte Carlo, without magnetic order, spin–orbit coupling or correlations between atoms. It starts from DFT, with a fixed U lowering anions' p levels. U is from linear response (±0.5 eV), and J 70% of the atom's. Gaps are mostly within 1 eV of measurement (Fe₂O₃'s is nearly doubled), γ within about threefold. Some Mott insulators stay metallic. Its bands are r²SCAN's, or PBEsol's if that loop fails, lets a d count run away or loses a high spin. In our tests its gaps on r²SCAN's and PBEsol's bands differed by up to about 0.8 eV, either way. On r²SCAN's its γ was lower in 9 of 10 metals, typically by 15%, and so further below measurement in 8. On r²SCAN's bands over a third of the high-spin oxides of Mn, Fe and Co didn't settle, and so got no values. On PBEsol's, the fluoride MnF₂'s gap is 2 to 4 eV too narrow. Quantum ESPRESSO gives the bands and U. TRIQS gives the orbitals and lattice sums, and w2dynamics the Monte Carlo, which TRIQS repeats. Our own scripts run the loop, fit the self-energy, and derive gaps, masses and γ."}, "notes": ["Its times may leave out other runs that it had begun."], "structure": {"origin_choice": 2, "cell": {"a": 8.355, "c": 5.779}, "sites": [["Cu", "8c", 0, 0, 0], ["N", "8d", 0, 0, 0.5], ["N", "16h", 0, 0.0562, 0.6864]], "relaxed_in": "r²SCAN", "starting_structure": "a measured one from the Crystallography Open Database"}, "notes_on_the_results": {"notes": ["In PBEsol without spin, the d shell of Cu has under 0.25 states in the nearest 1.5 eV of the filled bands or of the empty ones. That is this method's cut-off, so it finds no open shell to correlate."]}, "run_times": {"this_calculation": ["Quantum ESPRESSO, PBEsol ground state with its orbital projections (16 atoms): 33 s on 16 vCPUs (AMD EPYC)."]}}